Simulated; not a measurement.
{"molecule": "BH2(NEtMe)", "what": "How (ethylmethylamino)borane ionises, takes up an electron and breaks into ions, in the gas", "formula": "C3H10BN", "ligands": {"NEtMe": "ethylmethylamido"}, "about": "Each species is calculated as one molecule in vacuum, in its lowest form found. Molecules are chosen to fill series, and some have never been made.", "series": ["The ions of MH2(NEtMe), in the gas", "The ions of B(NEtMe)X2, in the gas", "The ions of BH2X, in the gas", "Ions by the loss of H from MH2(NEtMe), in the gas", "Ions by the loss of X from B(NEtMe)X2, in the gas", "Ions by the loss of H from BH2X, in the gas", "Ions by the loss of NEtMe from MH2(NEtMe), in the gas", "Ions by the loss of NEtMe from B(NEtMe)X2, in the gas", "Ions by the loss of X from BH2X, in the gas"], "method": {"program": "PySCF 2.15.1, with density fitting. Our own code converges most of its orbitals, by direct minimisation, moves the atoms, and does some of its sums in a faster order.", "structures": "Relaxed in ωB97X-D3(BJ) and def2-TZVP (def2-SVP on C and H past 12 atoms), with core potentials beyond Kr, and with diffuse s and p functions for an anion. Differences of its forces gave the harmonic vibrations. Hirshfeld's charges and spins rest on spherical, spin-restricted Hartree–Fock atoms in their ground configurations, with fractional fillings.", "search": "A neutral's shapes, conformers and spins were searched with the learned potential OrbMol-v2, and then with DFT. Each ion was relaxed in its likely spins, first in def2-SVP, from the neutral's structure, from forms that the potential proposed and, with up to 8 atoms, from stretched and bent ones. It's the lowest form that any start reached, even if its bonds changed. Other isomers weren't searched for, and may lie lower.", "energies": "Differences of single points on those structures, with all electrons and scalar relativity (X2C), in x2c-TZVPPall with diffuse s, p and d functions (on H, x2c-TZVPall with a diffuse s). Each electronic state is the lowest found in ωB97X-D3(BJ), and the other methods start from it. Open shells are unrestricted, and so is a singlet where that was found to lower it. The main method is ωB97M-V, whose VV10 term is added after convergence, and B2GP-PLYP is a double hybrid. Each species has the spin that is lowest in ωB97M-V, unless all three other functionals put another lower. PBE0, and r²SCAN more so, tend to spread a hole or an extra electron too widely, which makes such ions too stable. An anion counts only if it holds its electron, in ωB97M-V and at its own structure, since the energy of one that doesn't depends on the basis.", "CCSD(T)": "On BHandHLYP's determinant of the same state, in x2c-QZVPPall with diffuse s to f functions (on H, x2c-TZVPPall with diffuse s and p). The empty orbitals are cut to the natural ones with fillings over about 10⁻⁴, and MP2 adds the rest. The valence is correlated, with the outer core of groups 1 to 12 and the filled d shell of groups 13 and 14. It isn't extrapolated to a complete basis.", "shared_terms": "Every method's value includes the same spin–orbit shift, from two-component X2C with Boettger's screening, in a split-valence basis, with 30% exact and 70% non-collinear Slater exchange, whose spin part is scaled where a transition metal's spin would otherwise change. In tests that scaling itself lowered a state by up to 0.14 eV (2% of an ionisation energy), and which states had it isn't recorded. The shift can also miss much of a degenerate level's lowering, which matters most in small radicals of heavy metals. Adiabatic values and thresholds are for 0 K, with the same unscaled zero-point energies. Vertical ones have none. An affinity is positive where the anion lies below the neutral.", "neutrals_whose_search_was_refined_in_PBE0-D3(BJ)_in_dft": ["BH2(NEtMe)", "BH(NEtMe)", "BH2", "NEtMe"]}, "checks_against_measurements": ["On 58 measured vertical ionisation energies of main-group molecules (all closed-shell, and mostly halides, hydrides and organics), ωB97M-V is off by a mean of 0.14 eV (1.3%), which passes the limit of 3% that was set beforehand, as do its trends. Its mean signed error is -0.7%, and its largest is 0.64 eV. Its differences between related molecules are 8% off, and 123 of the 123 that are clearly not zero have the right sign. The other methods' mean errors are PBE0-D3(BJ) 2.6% on 58, r²SCAN-D4 3.9% on 58, B2GP-PLYP-D3(BJ) 1.5% on 58, CCSD(T) 0.8% on 57.", "On 34 measured adiabatic ionisation energies of main-group molecules (mostly small hydrides, halides and alkyls, and none of Ga, In, Sn or Zn), ωB97M-V is off by a mean of 0.16 eV (1.6%), which passes the limit of 3% that was set beforehand, as do its trends. It had no case like this one, so this counts as unchecked.", "On 16 measured thresholds of dissociative ionisation (of halomethanes, three hydrides and three carbonyls), ωB97M-V is off by a mean of 0.25 eV (2.1%), which passes the limit of 3% that was set beforehand, as do its trends. It had no case like this one, so this counts as unchecked.", "Vertical affinities and the other thresholds have no check of their own."], "check_of_the_search": "120 of these molecules, of up to 25 atoms, were drawn at random and calculated again from other starts, with twice the search. Of 63 main-group ones, 59 kept their ionisation energies and adiabatic affinity within 0.05 eV (about 0.5% of an ionisation energy), and in 1 a value changed by over 0.2 eV or only one search found the ion. Of 57 with a transition metal, 54 kept their ionisation energies and adiabatic affinity within 0.05 eV (about 0.5% of an ionisation energy), and in none a value changed by over 0.2 eV or only one search found the ion.", "check_in_a_second_code": "Psi4 1.11 repeated ωB97M-V's single points for 56 small molecules drawn at random, from its own first guess and with no search for the electronic state. Of 99 adiabatic ionisation energies and affinities, 88 agree within 0.02 eV (about 0.2% of an ionisation energy, or 1% of an affinity), and 9 differ by over 0.1 eV. In 8 of those Psi4's total energies are the higher, as they would be if it stopped in a higher state. The median difference is 0.3 meV. ", "doubts": ["Some of these results are doubtful; see the notes after them."], "ionisation": {"vertical_ionisation_energy": {"eV": {"ωB97M-V": 9.48, "PBE0-D3(BJ)": 9.35, "r²SCAN-D4": 9.27, "B2GP-PLYP-D3(BJ)": 9.49, "CCSD(T)": 9.61}, "agreement": "They agree on its sign, and span 0.34 eV (4% of ωB97M-V's).", "of_which_eV": {"spin–orbit": 0.0}}, "adiabatic_ionisation_energy": {"eV": {"ωB97M-V": 9.02, "PBE0-D3(BJ)": 8.88, "r²SCAN-D4": 8.77, "B2GP-PLYP-D3(BJ)": 9.01, "CCSD(T)": 9.13}, "agreement": "They agree on its sign, and span 0.36 eV (4% of ωB97M-V's).", "of_which_eV": {"zero-point": -0.08, "spin–orbit": 0.0}}, "the_ion's_relaxation_from_the_neutral's_structure_in_ωB97M-V_eV": -0.38, "the_orbital_that_is_emptied_in_ωB97M-V": {"percent_on": {"N 2p": 59, "B 2p": 14, "H 1s": 13, "C 2p": 11}, "rms_radius_Å": 1.5, "without_that_electron_it_is_a": "doublet"}}, "attachment": {"notes": ["At the neutral's structure, BH2(NEtMe)⁻ isn't bound in these calculations, so no vertical affinity is given.", "No form of BH2(NEtMe)⁻ was found that holds its electron and lies less than 1 eV above BH2(NEtMe), in ωB97X-D3(BJ) and without zero-point energy."]}, "breaking": {"a_threshold_is": "The least energy that an electron has to bring, for two parts at rest in their lowest forms. An ion can appear later than that, since no barrier or rate of breaking is calculated, and attachment happens only at the molecule's resonances, which aren't calculated either. A negative threshold means that the step gives out energy. To break a bond into neutrals or an ion pair, an electron usually has to excite the molecule first, which can take several eV more than the energy given. Only the breaks that are listed were calculated, and another, such as one within a ligand or the loss of H2 or HX, may need less.", "breaks": [{"parts": [{"species": "BH(NEtMe)", "name": "(ethylmethylamido)hydridoboron", "spins": {"BH(NEtMe)": "doublet", "BH(NEtMe)⁺": "singlet", "BH(NEtMe)⁻": "singlet"}, "in_ωB97M-V_eV": {"adiabatic ionisation energy": 6.08, "adiabatic electron affinity": -0.02}}, {"species": "H", "name": "hydrogen atom", "spins": {"H": "doublet", "H⁺": "singlet", "H⁻": "singlet"}, "in_ωB97M-V_eV": {"adiabatic ionisation energy": 13.45, "adiabatic electron affinity": 0.76}}], "thresholds": [{"bond dissociation energy at 0 K": "BH2(NEtMe) → BH(NEtMe) + H", "eV": {"ωB97M-V": 4.58, "PBE0-D3(BJ)": 4.34, "r²SCAN-D4": 4.29, "B2GP-PLYP-D3(BJ)": 4.45, "CCSD(T)": 4.52}, "agreement": "They agree on its sign, and span 0.29 eV (6% of ωB97M-V's).", "of_which_eV": {"zero-point": -0.3, "spin–orbit": 0.0}}, {"dissociative ionisation": "e⁻ + BH2(NEtMe) → BH(NEtMe)⁺ + H + 2 e⁻", "eV": {"ωB97M-V": 10.65, "PBE0-D3(BJ)": 10.64, "r²SCAN-D4": 10.66, "B2GP-PLYP-D3(BJ)": 10.61, "CCSD(T)": 10.74}, "agreement": "They agree on its sign, and span 0.13 eV (1% of ωB97M-V's).", "of_which_eV": {"zero-point": -0.29, "spin–orbit": 0.0}, "dissociation_energy_of_BH2(NEtMe)⁺_into_these_in_ωB97M-V_eV": 1.63}, {"dissociative ionisation": "e⁻ + BH2(NEtMe) → BH(NEtMe) + H⁺ + 2 e⁻", "eV": {"ωB97M-V": 18.03, "PBE0-D3(BJ)": 17.97, "r²SCAN-D4": 17.9, "B2GP-PLYP-D3(BJ)": 18.03, "CCSD(T)": 18.12}, "agreement": "They agree on its sign, and span 0.22 eV (1% of ωB97M-V's).", "of_which_eV": {"zero-point": -0.3, "spin–orbit": 0.0}, "dissociation_energy_of_BH2(NEtMe)⁺_into_these_in_ωB97M-V_eV": 9.01}, {"dissociative attachment": "e⁻ + BH2(NEtMe) → BH(NEtMe)⁻ + H", "eV": {"ωB97M-V": 4.6, "PBE0-D3(BJ)": 4.54, "r²SCAN-D4": 4.53, "B2GP-PLYP-D3(BJ)": 4.65, "CCSD(T)": 4.54}, "agreement": "They agree on its sign, and span 0.12 eV (3% of ωB97M-V's).", "of_which_eV": {"zero-point": -0.37, "spin–orbit": 0.0}}, {"dissociative attachment": "e⁻ + BH2(NEtMe) → BH(NEtMe) + H⁻", "eV": {"ωB97M-V": 3.81, "PBE0-D3(BJ)": 3.75, "r²SCAN-D4": 3.61, "B2GP-PLYP-D3(BJ)": 3.94, "CCSD(T)": 3.8}, "agreement": "They agree on its sign, and span 0.33 eV (9% of ωB97M-V's).", "of_which_eV": {"zero-point": -0.3, "spin–orbit": 0.0}}, {"ion pair": "e⁻ + BH2(NEtMe) → BH(NEtMe)⁺ + H⁻ + e⁻", "eV": {"ωB97M-V": 9.89, "PBE0-D3(BJ)": 10.06, "r²SCAN-D4": 9.98, "B2GP-PLYP-D3(BJ)": 10.1, "CCSD(T)": 10.02}, "agreement": "They agree on its sign, and span 0.21 eV (2% of ωB97M-V's).", "of_which_eV": {"zero-point": -0.29, "spin–orbit": 0.0}}]}, {"parts": [{"species": "BH2", "name": "boron dihydride", "spins": {"BH2": "doublet", "BH2⁺": "singlet", "BH2⁻": "triplet"}, "in_ωB97M-V_eV": {"adiabatic ionisation energy": 8.16, "adiabatic electron affinity": 0.27}}, {"species": "NEtMe", "name": "ethylmethylaminyl radical", "spins": {"NEtMe": "doublet", "NEtMe⁺": "singlet", "NEtMe⁻": "singlet"}, "in_ωB97M-V_eV": {"adiabatic ionisation energy, to NEtMe⁺ (rearranged)": 5.19, "adiabatic electron affinity": 0.57}, "notes": ["NEtMe⁺ has 1 stretched or broken C–H bond (1.97 Å) and 1 new N–H contact at a bonding distance (1.02 Å).", "In the search's def2-SVP, the lowest form with the neutral's bonds is a triplet 3.6 eV higher, which may not be a minimum."]}], "thresholds": [{"bond dissociation energy at 0 K": "BH2(NEtMe) → BH2 + NEtMe", "eV": {"ωB97M-V": 5.65, "PBE0-D3(BJ)": 5.47, "r²SCAN-D4": 5.28, "B2GP-PLYP-D3(BJ)": 5.55, "CCSD(T)": 5.64}, "agreement": "They agree on its sign, and span 0.37 eV (7% of ωB97M-V's).", "of_which_eV": {"zero-point": -0.36, "spin–orbit": 0.0}}, {"dissociative ionisation": "e⁻ + BH2(NEtMe) → BH2⁺ + NEtMe + 2 e⁻", "eV": {"ωB97M-V": 13.81, "PBE0-D3(BJ)": 13.9, "r²SCAN-D4": 13.82, "B2GP-PLYP-D3(BJ)": 13.76, "CCSD(T)": 13.85}, "agreement": "They agree on its sign, and span 0.14 eV (1% of ωB97M-V's).", "of_which_eV": {"zero-point": -0.28, "spin–orbit": 0.0}, "dissociation_energy_of_BH2(NEtMe)⁺_into_these_in_ωB97M-V_eV": 4.79}, {"dissociative ionisation": "e⁻ + BH2(NEtMe) → BH2 + NEtMe⁺ (rearranged) + 2 e⁻", "eV": {"ωB97M-V": 10.84, "PBE0-D3(BJ)": 10.75, "r²SCAN-D4": 10.64, "B2GP-PLYP-D3(BJ)": 10.73, "CCSD(T)": 10.86}, "agreement": "They agree on its sign, and span 0.22 eV (2% of ωB97M-V's).", "of_which_eV": {"zero-point": -0.23, "spin–orbit": 0.0}, "dissociation_energy_of_BH2(NEtMe)⁺_into_these_in_ωB97M-V_eV": 1.82}, {"dissociative attachment": "e⁻ + BH2(NEtMe) → BH2⁻ + NEtMe", "eV": {"ωB97M-V": 5.38, "PBE0-D3(BJ)": 5.07, "r²SCAN-D4": 4.79, "B2GP-PLYP-D3(BJ)": 5.41, "CCSD(T)": 5.38}, "agreement": "They agree on its sign, and span 0.62 eV (12% of ωB97M-V's).", "of_which_eV": {"zero-point": -0.38, "spin–orbit": 0.0}}, {"dissociative attachment": "e⁻ + BH2(NEtMe) → BH2 + NEtMe⁻", "eV": {"ωB97M-V": 5.08, "PBE0-D3(BJ)": 4.98, "r²SCAN-D4": 4.77, "B2GP-PLYP-D3(BJ)": 4.98, "CCSD(T)": 5.01}, "agreement": "They agree on its sign, and span 0.31 eV (6% of ωB97M-V's).", "of_which_eV": {"zero-point": -0.44, "spin–orbit": 0.0}}, {"ion pair": "e⁻ + BH2(NEtMe) → BH2⁻ + NEtMe⁺ (rearranged) + e⁻", "eV": {"ωB97M-V": 10.57, "PBE0-D3(BJ)": 10.34, "r²SCAN-D4": 10.16, "B2GP-PLYP-D3(BJ)": 10.58, "CCSD(T)": 10.6}, "agreement": "They agree on its sign, and span 0.44 eV (4% of ωB97M-V's).", "of_which_eV": {"zero-point": -0.25, "spin–orbit": 0.0}}]}], "notes": ["In ωB97M-V the lowest dissociative ionisation here is e⁻ + BH2(NEtMe) → BH(NEtMe)⁺ + H + 2 e⁻, at 10.65 eV. Another is lower in r²SCAN-D4.", "In ωB97M-V the lowest dissociative attachment here is e⁻ + BH2(NEtMe) → BH(NEtMe) + H⁻, at 3.81 eV. It's the lowest in the other methods too."]}, "structures": [{"species": "BH2(NEtMe)", "spin": "singlet", "in_ωB97X-D3(BJ)": {"parts": [{"part": "B", "count": 1, "Hirshfeld_charge_e": 0.1}, {"part": "H", "count": 2, "distances_Å": {"B–H": 1.201}, "Hirshfeld_charge_e": -0.07}, {"part": "NEtMe", "count": 1, "distances_Å": {"B–N": 1.388}, "Hirshfeld_charge_e": 0.05}], "angles_degrees": {"H–B–H": [122], "H–B–N": [119]}, "zero_point_energy_eV": 3.65, "atoms_Å": "B 0.000 0.000 0.000; H -0.550 -0.064 -1.066; H 1.015 0.625 0.149; C 0.702 -1.969 2.818; C 0.064 -0.640 2.417; N -0.550 -0.662 1.089; C -1.779 -1.439 1.005; H 1.477 -2.258 2.092; H 1.172 -1.882 3.810; H -0.037 -2.783 2.872; H -0.704 -0.353 3.158; H 0.826 0.151 2.418; H -1.602 -2.505 1.221; H -2.524 -1.066 1.729; H -2.199 -1.357 -0.006"}}, {"species": "BH2(NEtMe)⁺", "spin": "doublet", "⟨S²⟩_in_ωB97M-V": 0.76, "starts_relaxed": {"by the learned potential": 26, "by DFT": 3}, "in_ωB97X-D3(BJ)": {"parts": [{"part": "B", "count": 1, "Hirshfeld_charge_e": 0.3, "Hirshfeld_spin": 0.08}, {"part": "H", "count": 2, "distances_Å": {"B–H": 1.19}, "Hirshfeld_charge_e": 0.0, "Hirshfeld_spin": 0.02}, {"part": "NEtMe", "count": 1, "distances_Å": {"B–N": 1.481}, "Hirshfeld_charge_e": 0.71, "Hirshfeld_spin": 0.88}], "angles_degrees": {"H–B–H": [126], "H–B–N": [117]}, "zero_point_energy_eV": 3.568, "atoms_Å": "B 0.000 0.000 0.000; H -0.695 0.526 -0.810; H 1.189 -0.040 -0.014; C 0.797 -1.836 2.686; C -0.094 -0.594 2.467; N -0.681 -0.655 1.140; C -1.932 -1.353 0.960; H 1.615 -1.873 1.954; H 1.231 -1.759 3.694; H 0.210 -2.764 2.627; H -0.907 -0.560 3.207; H 0.514 0.321 2.538; H -2.008 -2.196 1.661; H -2.742 -0.631 1.192; H -2.054 -1.679 -0.082"}}], "notes_on_the_results": {"doubts": ["The singlet of BH2⁻ lies too close to its triplet to be sure of its spin."]}, "run_times": ["ωB97X-D3(BJ) relaxations of a neutral species, with its vibrations, and its single points in four functionals and with spin–orbit coupling, and its ions at that structure, its Hartree–Fock orbitals and its dipole in small fields, in PySCF, 5 runs (1 to 15 atoms): 6 to 809 s each on 4 vCPUs (AMD EPYC).", "CCSD(T) in a quadruple-zeta basis, in PySCF, 11 runs (12 to 15 atoms): 51 to 826 s each on 8 vCPUs (AMD EPYC, Intel Xeon).", "search over the ions' shapes, conformers and spins, with the learned potential OrbMol-v2, 4 runs (3 to 15 atoms): 17 to 121 s each on 4 vCPUs (AMD EPYC).", "ωB97X-D3(BJ) relaxations of a cation, with its vibrations, and its single points in four functionals and with spin–orbit coupling, in PySCF, 5 runs (1 to 15 atoms): 4 to 734 s each on 4 vCPUs (AMD EPYC, Intel Xeon).", "ωB97X-D3(BJ) relaxations of an anion, in PySCF (15 atoms): 212 s on 4 vCPUs (AMD EPYC).", "ωB97X-D3(BJ) relaxations of an anion, with its vibrations, and its single points in four functionals and with spin–orbit coupling, in PySCF, 4 runs (1 to 14 atoms): 4 to 595 s each on 4 vCPUs (AMD EPYC).", "CCSD(T) in a quadruple-zeta basis, in PySCF, 6 runs (1 to 3 atoms): 4 to 11 s each on 4 vCPUs (AMD EPYC)."]}